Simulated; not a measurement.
{"formula": "AuScS2", "space_group": "P2/c", "property": "band gap", "method": {"name": "HSE06, without phonons or spin–orbit coupling, but for the values that name the coupling", "program": "dft", "known_error": "In our tests on 150 semiconductors to which it gave 1 to 4 eV, HSE06 missed the measured gap by 0.3 eV on average, and was up to about 1 eV too narrow in ionic ones."}, "notes": ["HSE06's band edges were sought on its k-mesh, at points where the ground state's bands lie at or near their edges, and where its own levels pointed to a narrower gap. So a place that symmetry doesn't fix is usually taken from those bands, and is only rough.", "The change that spin–orbit coupling makes to the gap is from HSE06 made self-consistent with it.", "In our tests on 16 gaps under 4 eV, HSE06 with the coupling was 0.2 eV narrower than measured on average, and it can be 1 eV narrower in an ionic crystal.", "Coordinates of k are in the reciprocal axes of the conventional cell."], "structure": {"cell": {"a": 7.023, "b": 3.821, "c": 6.576, "beta": 100.47}, "sites": [["Au", "2a", 0, 0, 0], ["Sc", "2f", 0.5, 0.2351, 0.25], ["S", "4g", 0.3027, 0.2557, 0.5443]], "relaxed_in": "r²SCAN", "starting_structure": "a calculated one from the Alexandria database"}, "values": {"band_gap_eV": 1.86, "gap_type": "indirect", "valence_top_at": "zone-boundary point k = (0.5, 0, 0)", "conduction_bottom_at": "near k = (0.45, 0.48, −0.54)", "least_direct_gap_eV": 2.53, "least_direct_gap_at": "near k = (0.54, 0.49, −0.41)", "band_gap_with_spin_orbit_eV": 1.76, "least_direct_gap_with_spin_orbit_eV": 2.37}, "ground_state": {"method": "r²SCAN", "program": "dft", "energy_above_hull_meV_per_atom": 47, "band_gap_eV": 1.17, "band_gap_with_spin_orbit_eV": 1.07, "magnetic_order": "none"}, "run_times": {"this_property": ["HSE06 single point with band energies, 2 runs (8 atoms): 16 s (30 k-points, bands at 3 k-points) and 34 s (105 k-points, bands at 8 k-points) on 16 vCPUs (Intel Xeon).", "HSE06+SOC single point with band energies (8 atoms, 30 k-points, bands at 3 k-points): 84 s on 16 vCPUs (Intel Xeon).", "Together these used 36 vCPU-minutes."]}}